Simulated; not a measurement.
{"property": "capture of carriers at a defect's level", "host": "monoclinic HfO₂", "formula": "HfO2", "space_group": "P2_1/c", "defect": "Si on a site of Hf next to an interstitial O", "symbol": "Si_Hf–O_i", "level": "(-1/-2)", "method": "Every value is calculated by DFT, and not measured, in our plane-wave PAW DFT code. Each is under its method's name: the screened hybrid HSE06; DD-r²SCAN, which is r²SCAN with a share of 1/ε∞ = 0.22 of unscreened exact exchange; the middle-range hybrid HISS; or plain r²SCAN, whose gap is too narrow. The cell has 144 sites, on r²SCAN's lattice, with one mean-value k-point and smooth cutoffs centred on 510 eV (HSE06 and HISS) and 540 eV (DD-r²SCAN and r²SCAN). Each charge's start came from a search of many sites, shapes and spins in r²SCAN and HSE06, on an earlier build. HSE06 relaxed those starts. To find two states that a downhill path joins, one charge's structure is then given the other charge and relaxed. Each method relaxed both states at those spins, and followed each along the line through the minima, with closed shells kept unpolarised. Lower electronic states were searched for at both minima's structures, and not at the other points. The points take a looser SCF tolerance than the default, which moved a test's energy by under 0.2 meV. Where the carrier leaves its orbital on the defect, the difference of the two curves is extended as a straight line. Levels have Kumagai and Oba's correction (Phys. Rev. B 89, 195205), and count from that method's own band edges. The ions beyond the cell are added, as a second vibration that a point charge displaces, to the relaxation energies, Huang–Rhys factors, light, barriers and cross-sections. Cross-sections follow Alkauskas, Yan and Van de Walle (Phys. Rev. B 90, 075202), on each method's anharmonic curves. All take HSE06's electron–phonon coupling with the bands within 26 meV of the edge, uncorrected for the cell's charge, and a point charge's Sommerfeld factor at HSE06's harmonic mean mass. That analysis is by our own code. There is no spin–orbit coupling, dispersion term, vibrational entropy or narrowing of the gap by vibrations.", "lab_check": {"result": "This kind missed most of the marks that were set before it was compared with measurements. Only its levels passed. The figures are HSE06's, mostly for Si, Ge and GaN, and no gate oxide or silicon nitride was checked.", "levels": "Passed in HSE06 and DD-r²SCAN, and missed in the other two. 55 of 57 were found, and missed by 0.13 eV on average (10% of the gap), and by up to 0.67. DD-r²SCAN's missed by 0.13, HISS's by 0.18 and r²SCAN's by 0.28. Differences within a host missed by 0.14 eV, which is 90% of their mean size, though those over 0.2 eV had the right sign in 93% of pairs. The only three in oxides (Ga₂O₃ and ZnO) were all about 0.4 eV too shallow (34 to 71% of their depth). HSE06's gaps of GaN and AlN are 8% too narrow, and the other hybrids' 5 to 16% too wide. Oxides' gaps may be further off.", "relaxation_energies": "Missed. 20 were too large by 0.17 eV on average (53% of the measured mean), as an offset and not a factor, and the other hybrids' were larger still. In GaN about 0.07 eV of that comes from how the measured ones are defined. Changes within a host were good to 28%, and those over 0.1 eV had the right sign in 96% of pairs. Ten phonon energies were 37% too low, largely as they leave out the ions beyond the cell.", "light": "Missed. All 16 energies were too low, by 0.45 eV on average (17%; DD-r²SCAN's missed by 12% and HISS's by 11%) and by up to 1.3 in ZnO, though changes over 0.2 eV within a host all had the right sign. Ten widths in GaN were within 11% on average, but their order was unreliable.", "cross_sections": "Missed badly. 30 of 44 got a value. The 16 that release under three times their relaxation energy were off by a median factor of 10, and by up to 10⁵. The other 14 were off by a median factor of about 6,000, and by up to 10¹⁰ or more, nearly all too low, as were all 7 at attractive centres.", "barriers": "Missed. The cross-sections' own had a value for only 11, which missed by 0.02 eV on average, or as much as their size. Of the 16 classical barriers on the curves, 8 were under 0.1 eV, and the rest were 0.12 to 2.3 eV. So a high barrier or a small cross-section here doesn't show that the real capture is slow."}, "known_error": "A random sample, of 69 levels of 25 defects, was repeated in HSE06 in a cell about twice as large, at one k-point. In gaps over 2 eV the levels moved by 0.3% of the gap on average, the relaxation energies by 1.5% of their mean and the barriers by 5% of theirs. In narrower gaps those were 1.3%, 7% and 27%, the last mostly in a few cases. Cross-sections typically moved under twofold, but at worst by over 10⁵ (in Ge). By the later, fuller set of those repeats, about one in nine distances between the minima, and one in seven Huang–Rhys factors, moved by 10% or more. Searching 26 crossings in all coordinates changed their barriers by about 20% of their mean, and lowered 5 by over 0.1 eV. In a small cell, VASP's HSE06 repeated 172 sums of the two relaxation energies to 0.3% of their mean in the wider gaps, and to 0.5% in the narrower. In one more it ended in another electronic state, and was 55% higher. A barrier that rests on an extended curve is rough. Searching 61 defects again, with three times the random moves, found a lower state at 7 of their 183 stable charges (4%).", "definitions": "Q is the mass-weighted distance along the straight line from the higher charge's minimum (x = 0) to the lower's (x = 1). A charge's relaxation energy is its energy at the other's structure above its own minimum. Its phonon energy is from the cell's curvature along Q about that minimum, and its Huang–Rhys factor counts the phonons in its relaxation. A barrier on the curves is the least classical energy at which the two states meet, with the carrier at its band's edge. Tunnelling or a crossing off the line can make a real activation energy far lower, and a repulsive centre's field adds to it. Marcus's is (released − λ)²/4λ, for the mean relaxation energy λ, where the two are within twofold. A capture is inverted if it releases more than the final charge's relaxation energy. Light's energies are vertical ones, between the level and that band's edge. They're given where they lie in the gap and both charges keep the carrier on the defect, and don't show that it glows. A width is at half height, for a Gaussian. It takes one vibration along the line for all those in the cell, and so is narrower than they would give wherever soft and stiff ones both take part. A cross-section is for direct capture by many phonons alone, into one final structure, and is the coefficient over √(3kT/m), with the density-of-states mass. It leaves out capture through excited or hydrogen-like states, other vibrations, Auger capture and light, so a real one can be far larger. The carrier is taken to be in its band, though many oxides trap holes by themselves. A host's atom between the sites, with an empty site beside it, has sometimes just swung aside by about 1 Å, with its bonds whole. A small v is a vacancy.", "notes_with_values_in_HSE06_unless_they_name_another_method": ["In this host HSE06 traps a hole with no defect, about 0.11 eV from its band's edge. So a defect binds one only by as much as its level is deeper than that.", "Some of these results are doubtful; see the notes after them."], "band_gap_eV": {"HSE06": 5.72, "DD-r²SCAN": 6.58, "HISS": 6.58, "r²SCAN": 4.59}, "level_above_valence_band_eV": {"HSE06": 2.31, "DD-r²SCAN": 2.77, "HISS": 2.79, "r²SCAN": 1.64}, "distance_between_the_minima_u½Å": {"HSE06": 4.45, "DD-r²SCAN": 4.32, "HISS": 4.22, "r²SCAN": 4.54}, "longest_move_of_an_atom_Å": {"HSE06": 0.39, "DD-r²SCAN": 0.37, "HISS": 0.37, "r²SCAN": 0.38}, "part_of_each_relaxation_energy_from_ions_beyond_the_cell_eV": 0.28, "states": [{"charge": -1, "net_spin_μB": 1, "structure_in_HSE06": "One Si lies 0.71 Å from a 7-fold site of Hf, with 4 O at 1.63 to 1.65 Å. One O lies between the sites, with 1 Si at 1.63 Å, 4 O at 1.98 to 2.55 Å and 1 Hf at 2.23 Å. Those two atoms are 1.63 Å apart.", "relaxation_energy_eV": {"HSE06": 1.42, "DD-r²SCAN": 1.48, "HISS": 1.58, "r²SCAN": 1.19}, "phonon_energy_meV": {"HSE06": 24, "DD-r²SCAN": 25, "HISS": 27, "r²SCAN": 22}, "Huang_Rhys_factor": {"HSE06": 51.0, "DD-r²SCAN": 51.0, "HISS": 52.0, "r²SCAN": 45.0}}, {"charge": -2, "net_spin_μB": 0, "structure_in_HSE06": "One O lies between the sites, with 3 Hf at 2.07 to 2.15 Å and 4 O at 2.28 to 2.59 Å. One Si lies 0.66 Å from a 7-fold site of Hf, with 4 O at 1.58 to 1.67 Å. One O lies between the sites, with 1 Si at 1.58 Å, 2 Hf at 2.26 to 2.54 Å and 7 O at 2.28 to 2.84 Å. A 4-fold site of O is empty, 1.10 Å from the O, 2.36 Å from the Si and 1.20 Å from the O.", "relaxation_energy_eV": {"HSE06": 1.68, "DD-r²SCAN": 1.74, "HISS": 1.86, "r²SCAN": 1.44}, "phonon_energy_meV": {"HSE06": 24, "DD-r²SCAN": 25, "HISS": 27, "r²SCAN": 23}, "Huang_Rhys_factor": {"HSE06": 61.0, "DD-r²SCAN": 61.0, "HISS": 63.0, "r²SCAN": 55.0}}], "electron_capture": {"reaction": "Si_Hf–O_i(-1) + e⁻ → Si_Hf–O_i(-2)", "centre": "repulsive", "energy_released_eV": {"HSE06": 3.41, "DD-r²SCAN": 3.81, "HISS": 3.78, "r²SCAN": 2.95}, "Marcus's_barrier_eV": {"HSE06": 0.55, "DD-r²SCAN": 0.75, "HISS": 0.62, "r²SCAN": 0.51}, "emitted_light_eV": {"HSE06": 1.73, "DD-r²SCAN": 2.07, "HISS": 1.92, "r²SCAN": 1.51}, "its_width_at_0_K_eV": {"HSE06": 0.57, "DD-r²SCAN": 0.59, "HISS": 0.62, "r²SCAN": 0.51}, "absorbed_light_that_frees_the_carrier_eV": {"HSE06": 4.83, "DD-r²SCAN": 5.29, "HISS": 5.36, "r²SCAN": 4.14}, "direct_multiphonon_cross_section_at_300_K_cm²": {"HSE06": 6.7e-22, "DD-r²SCAN": 1.2e-23, "HISS": 3.6e-22, "r²SCAN": 1.4e-21}, "its_range_among_the_hybrids_in_decades": 1.7, "in_HSE06": {"coupling_eV_per_u½Å": 0.019, "coupling_taken_at": "Si_Hf–O_i(-2)", "Sommerfeld_factor_at_300_K": 0.009, "coefficient_at_300_K_cm³_per_s": 6.3e-15, "cross_section_cm²": {"150 K": 4.5e-24, "450 K": 1.8e-20}, "its_activation_energy_near_300_K_eV": 0.21}}, "hole_capture": {"reaction": "Si_Hf–O_i(-2) + h⁺ → Si_Hf–O_i(-1)", "centre": "attractive", "energy_released_eV": {"HSE06": 2.31, "DD-r²SCAN": 2.77, "HISS": 2.79, "r²SCAN": 1.64}, "barrier_rests_on_an_extended_curve_in": "DD-r²SCAN, HISS and r²SCAN", "barrier_on_the_curves_eV": {"r²SCAN": 0.07}, "Marcus's_barrier_eV": {"HSE06": 0.09, "DD-r²SCAN": 0.21, "HISS": 0.17, "r²SCAN": 0.02}, "emitted_light_eV": {"HSE06": 0.89, "DD-r²SCAN": 1.29, "HISS": 1.22, "r²SCAN": 0.45}, "its_width_at_0_K_eV": {"HSE06": 0.48, "DD-r²SCAN": 0.5, "HISS": 0.52}, "absorbed_light_that_frees_the_carrier_eV": {"HSE06": 3.99, "DD-r²SCAN": 4.51, "HISS": 4.66, "r²SCAN": 3.07}, "doubts_on_the_cross_section": "With the coupling at Si_Hf–O_i(-2) instead, HSE06 gives 3.7e-16 cm². An attractive centre often captures much faster through its hydrogen-like states. A value over 1.4e-14 cm² passes what s-wave scattering allows at 300 K, so it only shows that the capture is very fast.", "direct_multiphonon_cross_section_at_300_K_cm²": {"HSE06": 3.8e-15, "DD-r²SCAN": 2.5e-17, "HISS": 1.4e-16, "r²SCAN": 1.9e-13}, "its_range_among_the_hybrids_in_decades": 2.2, "in_HSE06": {"coupling_eV_per_u½Å": 0.02, "coupling_taken_at": "Si_Hf–O_i(-1)", "Sommerfeld_factor_at_300_K": 30.0, "coefficient_at_300_K_cm³_per_s": 2.5e-08, "cross_section_cm²": {"150 K": 2.4e-15, "450 K": 6.7e-15}, "its_activation_energy_near_300_K_eV": 0.03}}, "agreement_between_methods": {"the_level_lies": {"in the gap's lower half": "HSE06, DD-r²SCAN, HISS and r²SCAN"}, "the_lower_barrier_on_the_curves_is": {"the hole's": "HSE06, DD-r²SCAN, HISS and r²SCAN"}, "the_electron's_capture_is": {"inverted": "HSE06, DD-r²SCAN, HISS and r²SCAN"}, "the_hole's_capture_is": {"inverted": "HSE06, DD-r²SCAN, HISS and r²SCAN"}, "range_of_λ_among_the_hybrids_as_percent_of_its_mean": 10}, "atoms_in_HSE06": {"orbital_that_takes_the_carrier": "By Löwdin's projections at x = 0.5 and one k-point, which can make like atoms differ, it has 41% on O1 (mostly p) and 38% on O5 (mostly p), and 1% on the half of the atoms that is furthest from the defect.", "bonds_and_near_distances_that_change_most_Å_from_-1_to_-2": ["Hf3–O5 3.387 → 2.987", "Hf2–O1 2.912 → 2.539", "O1–O5 1.98 → 2.28", "O10–Hf2 2.263 → 2.428", "Hf2–O11 2.040 → 2.163", "Hf1–O9 2.207 → 2.304", "Hf1–O5 2.158 → 2.071"], "columns": "atom | place at x = 0, in Å from the defect's middle | move to x = 1, in Å | moments at x = 0 and 1, in μB | Bader charges likewise", "nearest_atoms": ["Si1 | 0.80 -0.11 0.11 | -0.06 -0.02 0.03 | 0.03 0.00 | 3.29 3.29", "O1 | -0.80 0.11 -0.11 | -0.03 -0.12 0.15 | 0.44 0.00 | -1.22 -1.56", "O2 | 1.44 1.00 -0.89 | -0.04 0.00 0.04 | 0.01 0.00 | -1.55 -1.56", "O3 | 1.81 -1.39 0.15 | -0.01 0.00 0.01 | 0.00 0.00 | -1.55 -1.55", "O4 | 1.00 0.35 1.68 | 0.01 0.00 0.03 | 0.00 0.00 | -1.55 -1.55", "O5 | -1.81 1.02 1.34 | -0.19 0.31 0.14 | 0.44 0.00 | -1.07 -1.33", "Hf1 | -1.90 1.99 -0.58 | 0.02 -0.07 0.09 | 0.00 0.00 | 2.79 2.78", "O6 | -1.07 0.89 -2.22 | 0.01 -0.04 0.06 | 0.03 0.00 | -1.32 -1.33", "O7 | -1.01 -2.12 1.20 | -0.04 -0.08 -0.01 | 0.00 0.00 | -1.36 -1.35", "O8 | -0.49 -1.97 -1.68 | -0.01 -0.05 -0.02 | 0.01 0.00 | -1.36 -1.36", "Hf2 | -2.43 -0.89 2.09 | 0.08 0.15 -0.15 | 0.00 0.00 | 2.78 2.79", "O9 | -2.81 2.88 -2.38 | 0.00 -0.01 0.00 | 0.00 0.00 | -1.35 -1.35", "O10 | -1.30 -1.93 3.75 | 0.06 0.00 -0.01 | 0.00 0.00 | -1.41 -1.40", "O11 | -3.64 -2.35 2.84 | 0.05 0.06 -0.03 | 0.00 0.00 | -1.36 -1.36", "Hf3 | -2.42 4.28 2.02 | -0.01 -0.05 -0.01 | 0.00 0.00 | 2.77 2.77"]}, "curves_in_HSE06": {"columns": "x | Q in u½Å | the cell's energy in eV above its own minimum, of Si_Hf–O_i(-1) | of Si_Hf–O_i(-2). Brackets mark a point that the curve leaves out, as one charge's electrons are changing their state there or before it, and a dash one that wasn't obtained.", "points": ["-1.27 | -5.67 | 2.608 | (6.929)", "-0.95 | -4.25 | 1.413 | 5.296", "-0.64 | -2.86 | 0.616 | 3.776", "-0.33 | -1.47 | 0.156 | 2.478", "0.00 | 0.00 | 0.000 | 1.396", "0.25 | 1.11 | 0.082 | 0.785", "0.50 | 2.22 | 0.314 | 0.349", "0.75 | 3.33 | 0.675 | 0.088", "1.00 | 4.45 | 1.141 | 0.000", "1.32 | 5.85 | 1.826 | 0.143", "1.65 | 7.32 | (2.525) | 0.608", "1.97 | 8.78 | – | 1.415", "2.30 | 10.24 | – | 2.625"]}, "host_crystal": {"primitive_cell_Å": ["5.1136 0.0000 -0.0068", "0.0000 5.1816 0.0000", "-0.8647 0.0000 5.2237"], "supercell_matrix": [[-1, 2, -1], [1, 2, 1], [2, -1, -1]], "nearest_image_Å": 12.4, "means_over_directions_in_r²SCAN": {"optical_permittivity": 4.55, "static_permittivity": 17.6, "mean_longitudinal_optical_phonon_meV": 83}, "masses_of_one_band_and_valley_in_HSE06": {"electron": {"density_of_states": 1.6, "harmonic_mean": 1.3}, "hole": {"density_of_states": 3.1, "harmonic_mean": 2.7}}}, "notes_on_the_results": {"notes_with_values_in_HSE06_unless_they_name_another_method": ["Si_Hf–O_i(-1) is never the lowest charge (a negative U), by at least 0.55 eV: 0 and -2 are equal at 2.50 eV from the valence band's edge.", "This Si_Hf–O_i(-2) lies 0.35 eV above the lowest that was found at that charge, and so is metastable. The level between the two charges' lowest states is at 1.96 eV from the valence band's edge."]}, "run_times": ["HSE06 relaxation and search for lower electronic states in our DFT code, 4 runs (145 atoms): 28 to 41 s each on one H100.", "HSE06 in our DFT code: both charges' relaxations, the points of both curves, and the searches for lower electronic states (145 atoms): 258 s on one H100.", "HSE06 relaxation of the perfect supercell, and band edges in the primitive cell, in our DFT code (144 atoms): 19 s on one H200.", "HSE06 electron–phonon couplings with the band edges in our DFT code (145 atoms): 160 s on one H100.", "DD-r²SCAN in our DFT code: both charges' relaxations, the points of both curves, and the searches for lower electronic states (145 atoms): 284 s on one H100.", "DD-r²SCAN relaxation of the perfect supercell, and band edges in the primitive cell, in our DFT code (144 atoms): 17 s on one H200.", "HISS in our DFT code: both charges' relaxations, the points of both curves, and the searches for lower electronic states (145 atoms): 306 s on one H100.", "HISS relaxation of the perfect supercell, and band edges in the primitive cell, in our DFT code (144 atoms): 49 s on one H200.", "r²SCAN in our DFT code: both charges' relaxations, the points of both curves, and the searches for lower electronic states (145 atoms): 1,200 s on 32 vCPUs (AMD EPYC 9755).", "r²SCAN relaxation of the perfect supercell, and band edges in the primitive cell, in our DFT code (144 atoms): 20 s on 32 vCPUs (AMD EPYC)."]}